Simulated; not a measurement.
{"property": "adsorption energy", "adsorbate": "PCl3", "adsorbate_name": "phosphorus trichloride", "adsorbate_formula": "Cl3P", "surface": "bare NiSi(010), in the setting Pnma, whose b is the shortest axis", "series": ["Adsorption of the compounds MCl3 on bare NiSi(010), in the setting Pnma, whose b is the shortest axis, changing the central atom M", "Adsorption of PCl3 on bare silicides and aluminides, changing the compound"], "definition": "The energy of the slab with one adsorbate, less those of the relaxed clean slab and the free adsorbate, so that a negative one means binding. It has no zero-point, thermal or spin–orbit term.", "method": "Plane-wave PAW DFT, with a dipole correction and Gaussian smearing of 0.2 eV, extrapolated to none. r²SCAN+rVV10 relaxed the slabs at a cutoff of 570 eV with a shifted 2×2 mesh, and their energies are single points with a shifted 3×3 mesh. rev-vdW-DF2 and vdW-DF2 each relaxed the lowest structure and its references again, with no search of its own (so a looser form may be lower in it) and with the slab scaled to its own lattice, at 510 eV (570 for vdW-DF2). The free adsorbate is in a box, at Γ with 0.01 eV of smearing. The DFT code's cutoffs are the middle of a smooth edge, and its single points have its search for lower electronic states. The slab's runs have no spin.", "slab": "The slab was cut from the bulk crystal, with 5 atomic layers. The lowest 2 are held at the bulk's places. Its cell has 40 Ni and 40 Si, and one adsorbate on one side, which is 0.89 per nm².", "search": "The learned potential PET-MAD with D3 and another learned potential proposed poses from 208 starts and 48 further moves. DFT took a few steps in 12 trials, and went on to relax 4. The search was for the whole molecule, and didn't look for its reactions, whose products may lie much lower. Starts were put in contact, so a barrier may lie between the gas and a structure here.", "known_errors": "This sort of face wasn't checked against measurements. On others r²SCAN+rVV10 mostly bound small adsorbates too strongly, with mean errors of 23% for atoms, radicals and CO on bare metals, 31% for other molecules there and 41% on bare conducting compounds. Against the RPA on its own structures, on Cu, Ru, Mo and TiN, r²SCAN+rVV10 bound molecules more strongly by 0.42 eV on average (44%, in 38 cases), and atoms and radicals by 0.45 eV (12%, in 17). rev-vdW-DF2 did so by 21% and 13%. In 70 random cases, two searches that were at least as thorough as this one differed by over 0.05 eV in five (by up to 1.2 eV, or about 50%), and in a sixth only one of them found a minimum with the molecule whole. So a lower structure is missed in a few per cent or more. In 25 cases, 1.3 to 2 times the area moved the energy by 0.02 eV on average (1%), and 0.19 at most. On ten metallic faces two more held layers moved CO's and O's energies by 0.06 eV on average (2%), and by 0.13 at most.", "notes": ["This five-layer slab takes a (1×2) distortion of up to 0.5 Å, which is calculated and not a measured one, and an adsorbate can change it.", "The energies here count from a higher, metastable form."], "doubts": ["Some of these results are doubtful; see the notes after them."], "adsorption_energy_eV": {"r²SCAN+rVV10": -2.41, "rev-vdW-DF2": -2.11, "vdW-DF2": null}, "why_null": {"vdW-DF2": "It didn't keep this form in that functional. It is split into Cl2P (bonded to the surface's Si) and Cl (bonded to the surface's Ni). Within the adsorbate 1 P–Cl bond opened."}, "agreement": "The 2 functionals agree on the sign. They span 0.30 eV, or 12% of r²SCAN+rVV10's value.", "lower_product_from_another_start": {"about": "So in r²SCAN+rVV10 the whole adsorbate is at best metastable. The barrier to this wasn't calculated and may be high, and other products may lie lower.", "binding": "It is split into Cl2P (bonded to the surface's Ni and Si) and Cl (bonded to the surface's Si). Within the adsorbate 1 P–Cl bond opened.", "energy_from_the_same_zero_eV": {"r²SCAN+rVV10": -3.32, "rev-vdW-DF2": null, "vdW-DF2": -2.04}, "why_null": {"rev-vdW-DF2": "In that functional the slab distorted far from the adsorbate, so its energy isn't that of binding alone."}}, "log10_of_the_desorption_rate_per_s": {"about": "Only an estimate, which takes the binding energy for the barrier. Its prefactor of 1e16 per second is assumed, and could be off by two or three powers of ten. Each 0.1 eV of error in the energy is about another, and r²SCAN+rVV10 mostly binds too strongly, so the true rate is probably higher, and may lie outside the range. A reaction may come first.", "150 °C": {"r²SCAN+rVV10": -13, "range_over_the_functionals": [-13, -9]}, "300 °C": {"r²SCAN+rVV10": -5, "range_over_the_functionals": [-5, -3]}}, "in_r²SCAN+rVV10": {"geometry": {"about": "A bond here is a distance within 0.4 Å of the sum of two covalent radii, or 0.3 Å with H.", "binding": "2 of its Cl are each bonded to 1 Ni of the surface; its P is bonded to 2 Si of the surface.", "bonds_to_the_surface": {"adsorbate Cl (which had bonds to 1 P) to surface Ni": {"ang": [2.25, 2.27], "bond_index_ICOBI": [0.24, 0.22]}, "adsorbate P (which had bonds to 3 Cl) to surface Si": {"ang": [2.39, 2.56], "bond_index_ICOBI": [0.73, 0.53]}}, "height_of_its_lowest_P_over_the_outermost_Ni_and_Si_ang": 1.85, "its_most_changed_bonds_free_and_adsorbed_ang": {"P–Cl": [[2.055, 2.386], [2.055, 2.337], [2.056, 2.08]]}, "angles_free_and_adsorbed_deg": {"at its bonded P": [[100.6, 100.6, 100.7], [85.6, 85.7, 165.8]]}, "largest_move_in_the_slab_but_for_H_ang": {"Si": 0.18}, "shortest_distance_to_its_periodic_images_ang": 7.87}, "parts_of_the_energy_eV": {"straining_the_slab": 0.25, "straining_the_adsorbate": 2.36, "joining_the_two_in_those_shapes": -5.02}, "rVV10's_term_within_the_whole_eV": -0.48, "bader_charges_e": {"net_on_the_adsorbate's_atoms": -1.02, "at_its_closest_bonds_before_and_after": {"adsorbate Cl (which had bonds to 1 P)": [-0.55, -0.49], "surface Ni": [-0.53, -0.29], "adsorbate P (which had bonds to 3 Cl)": [1.64, 0.47], "surface Si": [0.27, 0.52]}}, "dipole_of_the_free_adsorbate_debye": 0.48, "work_function_clean_and_covered_eV": [4.81, 5.08], "d_band_centre_of_the_clean_site_from_the_fermi_level_eV": {"Ni": -1.97}, "vibrations": {"about": "Harmonic and unscaled. The slab is fixed but for atoms bonded to the adsorbate (unless 6.5 or more times as heavy as their partner), so some modes are partly the slab's. The zero-point change is with all of it fixed. The adsorbed list has only modes with over 12% of their kinetic energy on the adsorbate, so it may lack the P–Si stretching against the surface, in which mostly the slab's lighter atom moves. Modes against the surface are rough, and those under 100 cm⁻¹ aren't listed.", "free_per_cm": [505, 486, 486, 255, 183, 183], "adsorbed_per_cm": [461, 400, 310, 306, 294, 230, 228, 221, 214, 205, 182, 164, 154, 138, 132], "change_of_zero_point_energy_on_adsorption_eV": 0.02}, "structure": {"about": "In Å, from the slab's nearest atom, with z along the outward normal.", "cell_ang": [[10.179, 0.0, 0.0], [0.0, 11.095, 0.0], [0.0, 0.0, 28.0]], "adsorbate": ["P 0.52 2.98 1.68", "Cl 2.03 4.74 2.01", "Cl -0.78 0.99 1.86", "Cl -0.09 3.36 3.64"], "nearest_atoms_of_the_slab": ["Ni 0.00 0.00 0.00", "Ni 2.54 5.61 -0.03", "Si -0.75 4.11 0.00", "Si 1.70 1.53 -0.05", "Ni -2.49 -0.75 -0.27", "Si 4.29 4.23 -0.30", "Si -3.35 1.43 -0.20", "Ni 0.18 2.54 -1.59", "Ni 0.04 6.38 -0.26", "Si -1.39 0.86 -1.60", "Si 1.06 4.76 -1.58", "Si 1.84 7.86 -0.18", "Si -0.70 -2.26 -0.20"]}}, "as_the_other_functionals_relaxed_it": {"rev-vdW-DF2": {"lattice_longer_by_percent": 0.9, "binding": "2 of its Cl are each bonded to 1 Ni of the surface; its P is bonded to 1 Si of the surface. Within the slab 2 Ni–Si bonds formed.", "bond_from_its_Cl_to_Ni_ang": 2.26, "clean_slab's_largest_move_from_r²SCAN+rVV10's_scaled_one_ang": 0.5}}, "orbital_levels_from_the_vacuum_eV": {"about": "An empty level within 1.2 eV of the vacuum is left out.", "r²SCAN+rVV10": {"free_adsorbate": {"highest_filled": -7.31, "lowest_empty": -2.1}}}, "notes_on_the_results": {"doubts": ["In rev-vdW-DF2 an atom of the slab far from the adsorbate moved by 0.4 Å, so that value may depend on the size of the cell, and compare two forms of the slab."]}, "runs_below": "They are those on the slab with its adsorbate, and any that ran out of memory. The references' had like inputs, and are left out with their warnings. The first steps were stopped after six on purpose, which the DFT code can call a failure.", "run_times": ["relaxations with a learned potential, and not DFT (84 atoms): 12 s on one shared H100.", "search for poses with the learned potential PET-MAD-S 1.6.0 and D3 (84 atoms): 834 s on 16 vCPUs (AMD EPYC).", "r²SCAN+rVV10 first steps from several poses in the DFT code, 4 runs (84 atoms): 427 to 1,007 s each on 8 vCPUs (AMD EPYC, Intel Xeon).", "r²SCAN+rVV10 relaxation, 3 runs (84 atoms): 123 to 364 s each on 8 vCPUs (AMD EPYC, Intel Xeon).", "r²SCAN+rVV10 forces at displaced structures, for vibrations, in the DFT code (84 atoms): 5,412 s on 8 vCPUs (Intel Xeon).", "run in the DFT code that needed more memory: 861 s on 8 vCPUs (Intel Xeon).", "r²SCAN+rVV10 single point (84 atoms): 621 s on 16 vCPUs (Intel Xeon).", "r²SCAN+rVV10 single point (84 atoms): 646 s on 8 vCPUs (Intel Xeon).", "rev-vdW-DF2 relaxation, 2 runs (84 atoms): 178 to 204 s each on 8 vCPUs (AMD EPYC, Intel Xeon).", "rev-vdW-DF2 single point, 2 runs (84 atoms): 74 to 97 s each on 8 vCPUs (AMD EPYC).", "vdW-DF2 relaxation, 2 runs (84 atoms): 373 to 865 s each on 8 vCPUs (AMD EPYC, Intel Xeon).", "vdW-DF2 single point, 2 runs (84 atoms): 91 to 123 s each on 8 vCPUs (AMD EPYC, Intel Xeon)."]}